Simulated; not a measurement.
{"formula": "Tc(SO4)2", "space_group": "C2/c", "property": "refractive index and optical absorption", "method": {"name": "r²SCAN+rVV10 by independent particles, moved to HSE06's gap, without excitons, local fields, phonons or spin–orbit coupling", "program": "dft", "known_error": "We have no test on magnets, and in our tests on 54 other crystals with direct gaps over 1.2 eV, it missed the refractive index measured below the gap by 3% on average."}, "notes": ["In a magnet one shift for all transitions is crude, and those within an ion's own shell, which colour many such crystals, are missing. Local fields would lower the index and the absorption most for light polarised perpendicular to its chains.", "The onsets share the error of HSE06's gap. In our one test on a magnet of a 4d or 5d metal HSE06's gap was about 2 eV wider than the measured one, and in 44 magnetic insulators of 3d metals it missed by 0.7 eV on average.", "Coordinates of k are in the reciprocal axes of the conventional cell.", "The remaining notes are on the crystal's structure and ground state.", "Without a U, the gap in r²SCAN+rVV10 of a compound with moments on an open d shell can be several times too narrow.", "r²SCAN+rVV10 can choose the wrong magnetic order, or give one to a crystal that really has none."], "values": {"refractive_index_at_long_wavelengths": 1.81, "electronic_permittivity": 3.28, "refractive_index_at_589_nm": 1.86, "refractive_index_at_589_nm_by_polarisation": {"nearly perpendicular to the bc plane": 1.71, "along b": 1.85, "at 6° from c": 2.0}, "birefringence_at_long_wavelengths": 0.249, "birefringence_at_589_nm": 0.295, "abbe_number": 23, "onset_of_direct_absorption_at_1_per_μm_eV": 3.72, "onset_above_band_gap_eV": 0.03, "onset_of_direct_absorption_at_10_per_μm_eV": 3.72, "direct_absorption_at_589_nm_per_μm": 0, "efficiency_of_an_ideal_solar_cell_0.5_μm_thick_by_direct_absorption_percent": 0.5}, "structure": {"cell": {"a": 12.395, "b": 6.67, "c": 9.207, "beta": 129.46}, "sites": [["Tc", "4e", 0, 0.0154, 0.25], ["S", "8f", 0.0919, 0.2481, 0.5431], ["O", "8f", 0.0529, 0.2298, 0.1511], ["O", "8f", 0.0792, 0.2042, 0.6907], ["O", "8f", 0.1618, 0.0707, 0.526], ["O", "8f", 0.1573, 0.4355, 0.5754]], "relaxed_in": "r²SCAN+rVV10", "starting_structure": "a calculated one from the Alexandria database"}, "ground_state": {"method": "r²SCAN+rVV10", "program": "dft", "energy_above_hull_meV_per_atom": 11, "magnetic_order": "antiferromagnetic"}, "notes_on_the_results": {"notes": ["Every transition is moved up by 1.41 eV, which makes the least direct gap 3.72 eV, as in HSE06. The band gap in HSE06 is 3.69 eV, and without phonons nothing is absorbed between the two.", "The transition across r²SCAN+rVV10's least direct gap, at a point near k = (0.15, 0.05, −0.42), is weak: its Kane energy 2|p|²/m is 0.17 eV, as a mean over polarisations. The first transition at that point whose mean Kane energy is 1 eV or more lies 2.61 eV higher. But absorption is strong just above that gap, so the transition across the least direct gap doesn't describe the edge.", "Some polarisation reaches 1 per μm at 3.72 eV, and each has done so by 4.04 eV. But they don't all reach it at once until 4.74 eV.", "Up to 11 eV, the mean ε₂, smoothed by 0.1 eV, has 5 peaks, of which the lowest in energy and the most prominent are 2.2 at 5.0 eV, 3.9 at 6.3 eV, 3.2 at 7.2 eV and 3.1 at 7.8 eV."]}, "run_times": {"this_property": ["HSE06 single point with band energies (22 atoms, 3×3×3 k-mesh, bands at 8 k-points, spin-polarised): 1.8 min on 16 vCPUs (Intel Xeon).", "r²SCAN+rVV10 single point with independent-particle optics (22 atoms, 144 k-points, 72-point k-mesh for the optics, 150 bands, k·p interpolation between the k-points, spin-polarised): 43 s on 16 vCPUs (AMD EPYC).", "r²SCAN+rVV10 single point with independent-particle optics (22 atoms, 144 k-points, 1 k-point for the optics, 42 empty bands, spin-polarised): 48 s on 16 vCPUs (AMD EPYC).", "Together these used 52 vCPU-minutes."]}}